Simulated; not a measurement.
{"formula": "Pb2AcAgS4", "space_group": "Cmcm", "property": "orbital make-up of the electronic states", "method": {"name": "r²SCAN+rVV10, with Löwdin's projections of the states", "program": "our DFT code", "known_error": "In our tests on 61 crystals, our DFT code and VASP agreed within 0.05 eV on a centre and 1 point on a share nine times in ten, but another choice of orbitals often changes a share by 10 to 60% of itself, and typically moves a centre by 0.1 eV, or by 0.3 for an early metal's d and 0.7 for a metal's p."}, "notes": ["Our DFT code projects the states on free atoms' orbitals, made orthogonal by Löwdin's method, and our own script averages over energy, so counts and shares are approximate.", "A shell's centre is the mean energy of the middle 80% of its filled states, over all its element's atoms, and its marks are the means around their 10% and 90% points. Its count includes its share of the bonds, so a formally empty shell has one too.", "Energies are from the valence-band top, and states are counted down to −12 eV, or −17 for Pb 6s, Pb 6p, Ac 6d and S 3p. A shell may have gaps between its marks, so its centre is a mean and needn't be a level. Weight in a distant band can pull a mark far out, and the centre too.", "The shares of the highest filled and the lowest empty state are means over any states that are degenerate with them. Those within 0.3 eV can differ, since a flatter band nearby can outweigh that state.", "The rest of the states lies in shells that aren't named, such as most elements' outer s, or in no orbital, as between the atoms. Most metals' empty p shells aren't projected on, so their neighbours' counts and shares take in part of that weight.", "The d shell of Ac is wide enough to take in part of the neighbours' states, so its weight in the filled states can be too high.", "The f shell of Ac is empty in the free atom, so its count is mixed in from other states, and its weight in the filled states depends much on the projection.", "These states are calculated without spin–orbit coupling, which would split Pb 6p.", "The remaining notes are on the crystal's structure and ground state.", "r²SCAN+rVV10 puts Cu's and Ag's filled d levels too high, so such a compound's gap is typically 0.6 to 1.1 eV too narrow, and can close.", "With spin–orbit coupling a gap in r²SCAN+rVV10 is usually too narrow, so it needn't be nearer the real one than the gap without."], "values": {"filled_shells": {"Ag 4d": {"electrons_per_atom": 9.8, "centre_eV": -3.87, "lower_mark_eV": -4.8, "upper_mark_eV": -1.8}, "Pb 6s": {"electrons_per_atom": 1.9, "centre_eV": -6.99, "lower_mark_eV": -9.7, "upper_mark_eV": -1.2}, "Pb 6p": {"electrons_per_atom": 1.5, "centre_eV": null, "lower_mark_eV": null, "upper_mark_eV": -1.5}, "Ac 6d": {"electrons_per_atom": 1.7, "centre_eV": null, "lower_mark_eV": null, "upper_mark_eV": -1.3}, "Ac 5f": {"electrons_per_atom": 0.4, "centre_eV": -2.39, "lower_mark_eV": -6.1, "upper_mark_eV": -0.8}, "S 3p": {"electrons_per_atom": 4.7, "centre_eV": -2.5, "lower_mark_eV": -5.1, "upper_mark_eV": -0.9}}, "shares_within_0.3_eV_of_the_valence_band_top_percent": {"S 3p": 64, "Pb 6s": 18, "Pb 6p": 6, "Ag 4d": 4, "Ac 5f": 3, "Ac 6d": 2, "the rest": 3}, "shares_within_0.3_eV_of_the_conduction_band_bottom_percent": {"Pb 6p": 42, "Ac 6d": 22, "S 3p": 10, "Ac 5f": 1, "Ag 4d": 1, "the rest": 24}, "shares_of_the_highest_filled_state_percent": {"S 3p": 67, "Pb 6s": 20, "Pb 6p": 5, "Ac 5f": 5, "Ag 4d": 1, "the rest": 2}, "shares_of_the_lowest_empty_state_percent": {"Pb 6p": 32, "Ac 6d": 31, "S 3p": 10, "Ag 4d": 1, "Pb 6s": 1, "the rest": 26}}, "structure": {"cell": {"a": 4.149, "b": 13.78, "c": 14.319}, "sites": [["Ag", "4c", 0, 0.1475, 0.25], ["Pb", "8f", 0, 0.37, 0.5546], ["Ac", "4c", 0, 0.8833, 0.25], ["S", "4a", 0, 0, 0], ["S", "4c", 0, 0.5391, 0.25], ["S", "8f", 0, 0.2844, 0.126]], "relaxed_in": "r²SCAN+rVV10", "starting_structure": "a calculated one from the Alexandria database"}, "ground_state": {"method": "r²SCAN+rVV10", "program": "our DFT code", "energy_above_hull_meV_per_atom": 55, "magnetic_order": "none"}, "notes_on_the_results": {"notes": ["Part of Pb 6p lies far down, among the s bands, which pull its lower mark down to −12.4 eV, and can pull its centre too, which comes out at −4.36 eV, so neither is given as a value.", "Part of Ac 6d lies far down, among the s bands, which pull its lower mark down to −12.5 eV, and can pull its centre too, which comes out at −4.39 eV, so neither is given as a value."]}, "run_times": {"this_property": ["Our DFT code, r²SCAN+rVV10 single point with density of states (16 atoms, 147 k-points, 784-point k-mesh for the density of states): 1.7 min on 16 vCPUs (Intel Xeon)."]}}